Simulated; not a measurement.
{"formula": "ZrTiS6", "space_group": "Pm", "property": "piezoelectric response", "method": {"name": "r²SCAN+rVV10, from the Berry phases and stresses of strained cells, the Born charges and the vibrations at Γ, at 0 K, with the response to a field in r²SCAN", "program": "dft", "known_error": "In our tests of r²SCAN on three crystals like wurtzite, d₃₃ was 2 to 20% from the measured one, and a soft crystal's coefficients, or those whose electrons' and atoms' parts largely cancel, can be much further off."}, "notes": ["The coefficients are the independent ones of one domain, in Voigt's notation, with x along a and y in the plane of a and b. e is for a held strain, and d for a free crystal. Both change sign in the inverted crystal."], "caution": "Some of these results are doubtful; see the notes after them.", "structure": {"cell": {"a": 5.079, "b": 3.523, "c": 8.921, "beta": 97.37}, "sites": [["Zr", "1a", 0, 0, 0], ["Ti", "1b", 0.4313, 0.5, 0.6927], ["S", "1a", 0.1923, 0, 0.528], ["S", "1a", 0.476, 0, 0.8923], ["S", "1a", 0.5917, 0, 0.5251], ["S", "1b", 0.248, 0.5, 0.1791], ["S", "1b", 0.8409, 0.5, 0.1833], ["S", "1b", 0.9517, 0.5, 0.7878]], "relaxed_in": "r²SCAN+rVV10", "starting_structure": "a calculated one from the Materials Project"}, "values": {"largest_longitudinal_e_C_per_m2": 0.09, "largest_longitudinal_d_pC_per_N": 1.6, "largest_shear_d_pC_per_N": 2.3, "size_of_hydrostatic_d_pC_per_N": 1.3, "largest_longitudinal_g_mV_m_per_N": 29.0, "largest_thickness_coupling_k2_percent": 0.2, "largest_shear_thickness_coupling_k2_percent": 0.2, "largest_clamped_film_e31f_C_per_m2": 0.04, "largest_harvesting_figure_GPa": 0.03, "e_C_per_m2": {"e11": 0.02, "e12": 0.0, "e13": 0.0, "e15": -0.01, "e24": 0.05, "e26": 0.01, "e31": -0.02, "e32": 0.02, "e33": 0.09, "e35": 0.0}, "d_pC_per_N": {"d11": 0.2, "d12": 0.0, "d13": 0.0, "d15": -1.0, "d24": 2.3, "d26": 0.3, "d31": -0.4, "d32": 0.0, "d33": 1.6, "d35": -0.1}, "elastic_constants_GPa": {"C11": 110, "C12": 22.7, "C13": 11.3, "C22": 164, "C23": 17.5, "C33": 54.4, "C44": 20.3, "C55": 10.1, "C66": 32.9, "C15": -0.2, "C25": 0.6, "C35": 1.7, "C46": 1.1}}, "ground_state": {"method": "r²SCAN+rVV10", "program": "dft", "energy_above_hull_meV_per_atom": 17, "magnetic_order": "none"}, "notes_on_the_results": {"notes": ["The longitudinal e is largest in size along (x, y, z) = (0.00, 0.00, 1.00), at +0.09 C/m². Of that, +0.01 comes from the electrons with the atoms held, and +0.08 from the atoms' shifts, to which the vibration at 292 cm⁻¹ (78% S and 16% Ti, by kinetic energy) gives +0.07.", "A plate's most nearly longitudinal thickness vibration has a coupling k² of up to 0.2%, with the plate's normal along (x, y, z) = (−0.03, 0.00, 1.00). Along it, the static permittivity with the cell held is 6.4, and the stiffness against stretching is 54 GPa. A shear thickness vibration's k² is up to 0.2%, with the normal along (x, y, z) = (−0.56, 0.00, 0.83). Its motion is along (x, y, z) = (0.66, 0.00, 0.75), with an e of 0.06 C/m² in size and a stiffness at zero field of 31.3 GPa. The static permittivity along that normal is 7.7.", "In a film that its substrate holds in the plane, the transverse coefficient e₃₁,f, which is the charge on its faces for a stretch in the plane, is up to 0.04 C/m² in size, with the film's normal along (x, y, z) = (−0.02, 0.00, 1.00). The harvesting figure e₃₁,f²/ε is under 0.1 GPa.", "In size, the largest longitudinal d is 1.6 pC/N, along (x, y, z) = (−0.02, 0.00, 1.00). The largest voltage coefficient g of a plate with electrodes on its faces, which is d over the free crystal's permittivity, both along its normal, is 29.0 mV m/N, along (x, y, z) = (−0.02, 0.00, 1.00). The largest shear coefficient of any cut is 2.3 pC/N in size, with the field along b, and the shear in a plane that contains the field. The hydrostatic coefficient, which is the polarisation that an equal pressure on all sides gives, is 1.3 pC/N in size.", "No total e here reaches 0.1 C/m², and two programs' values can differ by 0.02 C/m², so e and the figures that follow from it are rough.", "The remaining notes are on the crystal's structure and ground state.", "At its size, the gap in r²SCAN+rVV10 is typically 20 to 40% too narrow, by our tests, and can be under half the real one."]}, "run_times": {"this_property": ["r²SCAN+rVV10 finite-difference Γ-point phonons with their ground state (8 atoms, 150 k-points): 59 s on 16 vCPUs (AMD EPYC).", "r²SCAN DFPT permittivity and Born charges with their ground state (8 atoms, 150 k-points, 702-point k-mesh for the density and further k-points of its own for the field's response): 2.5 min on 4 vCPUs (AMD EPYC 9R45).", "r²SCAN+rVV10 single point with Berry-phase polarisation, 9 runs (8 atoms, 585 k-points): 8 to 27 s each on 16 vCPUs (AMD EPYC), summing to 2.3 min.", "Together these used 63 vCPU-minutes."]}}